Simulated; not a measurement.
{"formula": "TiNb2B2", "space_group": "P4/mbm", "property": "optical response and colour of a metal", "method": {"name": "r²SCAN", "program": "dft", "known_error": "In our tests on 21 metals, its reflectance near 633 nm missed the measured one by 4 percentage points in the median, but by 19 to 28 in copper, TiN and AuAl₂, and in an earlier test by 38 in VN."}, "notes": ["The spectrum is that of independent particles, without local fields or spin–orbit coupling. The free electrons' damping isn't calculated, but taken as 0.1 eV. The transitions between bands are smeared by 0.1 eV, and their lifetimes, which would smooth peaks and dips, are left out.", "A reflectance is a flat surface's at normal incidence, and the colour is that of its mirror reflection in daylight. They and ε are means over polarisations. The film is free-standing and has that mean ε, and the sunlight is AM1.5G. The sphere is far smaller than the wavelength, and a value for a range is a mean over photon energy.", "The lowest plasmon is taken as the first energy at which ε₁ rises through zero with an ε₂ under 2, or under 5 if that zero is sharp. The strongest peak of energy loss can lie far higher. Over 8 eV ε₁ often grazes zero, so the plasmon can be many eV wide, and another zero could have counted. Its energy hasn't been tested against measurement."], "values": {"unscreened_plasma_energy_of_free_electrons_eV": 4.45, "least_unscreened_plasma_energy_over_polarisations_eV": 4.3, "polarisation_of_plasmon_and_onset": "none, as they are those of the mean ε", "lowest_plasmon_eV": 22.2, "interband_onset_eV": null, "reflectance_percent": {"450 nm": 50, "550 nm": 55, "633 nm": 56, "650 nm": 55}, "permittivity_at_633_nm": {"ε1": 4.8, "ε2": 27}, "interband_ε2": {"0.5 eV": 63, "0.75 eV": 39, "1 eV": 27, "1.25 eV": 21, "1.5 eV": 18, "2 eV": 26, "3 eV": 15, "5 eV": 12}, "colour_CIELAB": {"L*": 79, "a*": 0, "b*": 5, "C*": 5}, "sunlight_absorbed_by_an_opaque_piece_percent": 43, "daylight_through_a_10_nm_film_percent": 20, "width_of_hyperbolic_range_eV": 0.0, "absorption_of_a_small_sphere_in_water_um2_per_um3": {"400 to 700 nm": 13, "700 to 1350 nm": 5.6}, "mean_interband_ε2_from_800_to_2500_nm": 30}, "structure": {"cell": {"a": 6.122, "c": 3.277}, "sites": [["Ti", "2a", 0, 0, 0], ["Nb", "4h", 0.179, 0.679, 0.5], ["B", "4g", 0.3944, 0.8944, 0]], "relaxed_in": "r²SCAN", "starting_structure": "a calculated one from the Open Quantum Materials Database"}, "ground_state": {"method": "r²SCAN", "program": "dft", "energy_above_hull_meV_per_atom": 0, "magnetic_order": "none"}, "notes_on_the_results": {"notes": ["The free electrons' plasma energy is 4.45 eV (4.3 across c and 4.7 along c). The mean ε₁ first rises through zero at 1.32 eV, but with an ε₂ of 20 that is too damped to count as a plasmon. The lowest zero that is sharp, or has little loss, is the plasmon at 22.20 eV.", "Up to 8 eV, the mean ε₂ of the transitions between bands has a local peak of 27 at 1.9 eV. It is already over 1 at 0.3 eV, the lowest energy that is looked at, so no onset is given. A clear window, in which it stays under 1 just above the plasmon, is looked for only where the plasmon lies under 5 eV.", "At 633 nm, depending on the polarisation, it reflects 58% across c and 51% along c, a contrast of 7 points.", "Between 0.5 and 5 eV, a small sphere of it in water absorbs with its most prominent peak at 1.36 eV, where its cross-section for each volume is 7.5 μm² per μm³ and ε is 0.14 + 14i for the polarisation that absorbs most. By 5 eV that cross-section has risen further, to 41. The sphere's plasmon needs ε₁ near −3.5 and a small ε₂.", "From 4.37 eV to 5.19 eV, ε₁ is negative for one polarisation and positive for another, and that is the widest of several such stretches. But to count as hyperbolic it has to be larger in size than ε₂ in both, and no such range is 0.05 eV wide. Within that stretch it comes nearest at 4.96 eV, where ε is −1.5 + 12i across c and 1.8 + 14i along c."]}, "run_times": {"this_property": ["r²SCAN single point with independent-particle optics (10 atoms, 450 k-points, 70 empty bands): 10 min on 4 vCPUs (AMD EPYC)."]}}